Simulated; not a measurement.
{"formula": "CaLaPt2In4", "space_group": "Amm2", "property": "Bader charges", "method": {"name": "r²SCAN, with Bader's analysis of the density", "program": "our DFT code", "known_error": "In our tests on over 100 crystals, our DFT code's and VASP's mean charges of an element differed by 0.01 e in the median, and by about 0.3 e at most, in perchlorates, where our DFT code's match a calculation with all the electrons."}, "notes": ["Sites are numbered by element in the order of the structure's list, and are given only where an element's atoms differ by 0.05 e or more.", "A Bader charge is not an oxidation state: in a salt it's usually smaller, and in an alloy it also counts how the atoms share the space.", "Our own script averages the atoms' charges, and gives any maximum of the density on a bond between two like atoms of a non-metal or metalloid to those atoms.", "Electrons between the atoms, as in an electride, count as an atom's unless the density has a maximum there.", "The values leave out spin–orbit coupling."], "structure": {"cell": {"a": 7.786, "b": 4.512, "c": 10.598}, "sites": [["Ca", "2a", 0, 0, 0], ["La", "2b", 0.5, 0, 0.1391], ["Pt", "2a", 0, 0, 0.2829], ["Pt", "2b", 0.5, 0, 0.8559], ["In", "4c", 0.1938, 0, 0.7143], ["In", "4c", 0.296, 0, 0.4268]], "relaxed_in": "r²SCAN", "starting_structure": "a calculated one from the Open Quantum Materials Database"}, "values": {"mean_charges_e": {"Ca": 1.4, "La": 1.49, "Pt": -1.58, "In": 0.07}, "charges_of_unlike_sites_e": {"Pt1": -1.61, "Pt2": -1.55}, "mean_basin_volumes_Å3": {"Ca": 14.4, "La": 22.9, "Pt": 27.3, "In": 23.6}}, "ground_state": {"method": "r²SCAN", "program": "our DFT code", "energy_above_hull_meV_per_atom": 1, "magnetic_order": "none"}, "run_times": {"this_property": ["Our DFT code, r²SCAN single point with Bader charges (8 atoms, 540 k-points): 46 s on 4 vCPUs (AMD EPYC)."]}}